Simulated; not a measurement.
{"formula": "Na2CoCl4", "space_group": "Pnma", "property": "lattice thermal conductivity", "of": {"temperature_K": 300}, "method": {"name": "the phonons' Boltzmann equation with three-phonon, four-phonon and isotope scattering but none by spins, and wave-like tunnelling between branches, on forces from r²SCAN+U", "program": "The DFT code, phono3py 4.13 and FourPhonon 1.3, with our own scripts for the force constants", "known_error": "In our test of r²SCAN near 300 K on 7 crystals with such strongly damped phonons, it was typically a factor of 1.4 from the measured value, and mostly too low. None of those was a metal or a magnet, or held hydrogen."}, "notes": ["The crystal is taken as perfectly ordered, and any mixing of its elements on one kind of site, as in a solid solution, would usually lower the conductivity, and greatly if their masses differ widely.", "The conductivity is a mean over directions, for the perfect lattice as it is at 0 K, whether or not that survives to this temperature.", "The force constants were fitted to the forces in 50 randomly displaced supercells, with Born charges found by perturbation theory with PBEsol+U, on the crystal as relaxed in that, with a U of 3.32 eV on Co.", "The forces are those of the antiferromagnetic state that was calculated, at 0 K. Heat that the spins carry is left out, and so is their scattering of phonons. That scattering would lower the lattice's part, above all where the spins are disordered. In our test at 300 K, MnF₂, MnO and MnTe, and NiO and Fe₂O₃ with a U, came out at 0.7 to 1.4 times their measured conductivities, but Cr₂O₃ at 3.4 times.", "The strongest bonds set the cubic forces' share, which says little of a loosely held atom.", "The carriers' medians are weighted by the heat that each mode carries, and that of the free path needn't be the product of the other two. These medians follow whichever modes still carry the heat, so more scattering can raise them.", "Branches are counted from the lowest at each wavevector.", "The phonons' mesh has 189 wavevectors, and a listed mode's share of the heat is that of all its equivalent wavevectors together. The modes nearest Γ also stand for the longer waves that the mesh misses, so their shares, and those of the lowest frequencies, depend on the mesh. The four-phonon rates are sampled at random, so the lifetime and share of a mode that is scattered mostly that way can be far off.", "Tunnelling between branches is in the conductivity, and is left out of the shares of the heat and of the medians.", "An element's sites are numbered in the order in which the structure lists them.", "The heat capacity and the diffusivity too are the vibrations' alone.", "Wavevectors q are in the reciprocal axes of the conventional cell.", "The remaining notes are on the crystal's structure and ground state.", "In our tests on five chlorides and bromides, the gap in r²SCAN with a U was up to 1.5 eV too narrow.", "r²SCAN+U can choose the wrong magnetic order, or give one to a crystal that really has none."], "caution": "Some of these results are doubtful; see the notes after them.", "structure": {"cell": {"a": 13.681, "b": 8.031, "c": 6.403}, "sites": [["Na", "4a", 0, 0, 0], ["Na", "4c", 0.2308, 0.25, 0.4912], ["Co", "4c", 0.4089, 0.25, 0.9102], ["Cl", "4c", 0.0631, 0.25, 0.7321], ["Cl", "4c", 0.4089, 0.25, 0.2646], ["Cl", "8d", 0.1658, 0.5247, 0.2598]], "relaxed_in": "r²SCAN+U (U = 2.3 eV on Co)", "starting_structure": "a calculated one from the Materials Project"}, "values": {"conductivity_W_per_m_K": 1.0, "conductivity_by_axis_W_per_m_K": {"a": 0.75, "b": 1.0, "c": 1.3}, "isotopically_pure_conductivity_W_per_m_K": 1.0, "conductivity_in_100_nm_grains_W_per_m_K": 0.88, "conductivity_by_axis_within_one_100_nm_grain_W_per_m_K": {"a": 0.64, "b": 0.88, "c": 1.1}, "frequency_below_which_heat_is_carried_in_100_nm_grains_cm-1": {"50%": 37, "90%": 100}, "percent_of_heat_by_the_lowest_three_branches_in_100_nm_grains": 52, "lattice_thermal_diffusivity_mm2_per_s": 0.65, "isochoric_heat_capacity_MJ_per_m3_K": 1.56, "heat_carriers": {"median_free_path_nm": 14, "median_speed_km_per_s": 1.7, "median_lifetime_ps": 6.4, "percent_of_heat_capacity_that_carries_half_the_heat": 1.0}, "frequency_below_which_heat_is_carried_cm-1": {"50%": 33, "90%": 90}, "percent_of_heat_by_frequency_cm-1": {"0 to 20": 20, "20 to 40": 42, "40 to 60": 18, "60 to 80": 8, "80 to 100": 4, "100 to 120": 3, "120 to 140": 2, "over 140": 3}, "percent_of_heat_by_branch": {"1": 18, "2": 24, "3": 16, "4": 6, "5": 6, "6": 2, "7 to 84": 28}, "modes_that_carry_the_most_heat": [{"branch": 3, "at": "q = (0, 0, 1/9)", "equivalent_wavevectors": 2, "frequency_cm-1": 24, "speed_km_per_s": 4.2, "lifetime_ps": 22, "percent_of_heat": 4.7}, {"branch": 2, "at": "q = (0, 1/7, 1/9)", "equivalent_wavevectors": 4, "frequency_cm-1": 16, "speed_km_per_s": 1.9, "lifetime_ps": 37, "percent_of_heat": 3.1}, {"branch": 2, "at": "q = (1/3, 1/7, 1/9)", "equivalent_wavevectors": 8, "frequency_cm-1": 22, "speed_km_per_s": 1.8, "lifetime_ps": 18, "percent_of_heat": 3.0}, {"branch": 2, "at": "q = (1/3, 0, 1/9)", "equivalent_wavevectors": 4, "frequency_cm-1": 19, "speed_km_per_s": 1.8, "lifetime_ps": 30, "percent_of_heat": 2.9}, {"branch": 3, "at": "q = (0, 1/7, 0)", "equivalent_wavevectors": 2, "frequency_cm-1": 20, "speed_km_per_s": 3.2, "lifetime_ps": 20, "percent_of_heat": 2.6}, {"branch": 3, "at": "q = (0, 1/7, 1/9)", "equivalent_wavevectors": 4, "frequency_cm-1": 31, "speed_km_per_s": 3.7, "lifetime_ps": 7.6, "percent_of_heat": 2.4}, {"branch": 3, "at": "q = (1/3, 0, 0)", "equivalent_wavevectors": 2, "frequency_cm-1": 26, "speed_km_per_s": 2.9, "lifetime_ps": 13, "percent_of_heat": 2.2}, {"branch": 5, "at": "q = (1/3, 1/7, 1/9)", "equivalent_wavevectors": 8, "frequency_cm-1": 40, "speed_km_per_s": 3.1, "lifetime_ps": 4.5, "percent_of_heat": 2.1}], "heat_capacity_weighted_anharmonic_linewidth_percent_of_frequency": 5.7, "that_linewidth_without_four_phonon_scattering_percent": 3.6, "cubic_forces_at_classical_thermal_displacements_percent_of_harmonic": 28, "four_phonon_percent_of_heat_carrying_phonons_scattering": 16, "tunnelling_percent_of_conductivity": 25}, "ground_state": {"method": "r²SCAN+U", "program": "dft", "energy_above_hull_meV_per_atom": 6, "magnetic_order": "antiferromagnetic", "kind_of_order_is_decided_in_this_method": false}, "notes_on_the_results": {"notes": ["The conductivity would be 16% higher without four-phonon scattering, and unchanged in the relaxation-time approximation.", "Our own correction for the longest sound waves, which phono3py's mesh samples poorly, gives 11% of the conductivity.", "The grains' walls are taken to scatter every phonon. The conductivity in grains includes 0.25 W/(m K) of tunnelling, which was calculated again with the walls' scattering added to the modes' widths. The values by axis within one grain include tunnelling.", "Tunnelling isn't calculated again for the mean values without four-phonon scattering and with one isotope of each element, but is held at 0.25 W/(m K).", "By the fitted force constants, the lowest optical mode at Γ is 34 cm⁻¹, moving the atoms mostly along b, with 59% of its kinetic energy on Cl (29% on Cl1 and 16% on Cl3), 23% on Co and 19% on Na (17% on Na1); and the lowest mode of the waves that double the cell, at q = (1/2, 0, 0), is 21 cm⁻¹, moving the atoms mostly along b, with 57% of its kinetic energy on Cl (28% on Cl3 and 16% on Cl1), 24% on Co and 18% on Na. Under 40 cm⁻¹ the fit can be off by tens of cm⁻¹, and can hide a weak instability. A mode can be low because its atoms are heavy, so these shares needn't show which atom is held most loosely.", "At 300 K its phonons are strongly damped. Heat then also shifts their frequencies, which is left out, and can change the value by a third or more.", "A separate calculation of its harmonic spectrum, by frozen waves, found no imaginary mode at its own wavevectors.", "The remaining notes are on the crystal's structure and ground state.", "The magnetic order is undecided, since the lowest states are too close to rank with confidence.", "The gap depends on the order: in r²SCAN+U and on the same k-points, another state, with a net moment of 3.0 μB per formula unit, has a gap that is 0.11 eV narrower."]}, "run_times": {"this_property": ["Drawing of randomly displaced supercells: 1 s on 4 vCPUs (AMD EPYC).", "r²SCAN+U single point, 54 runs (spin-polarised): from 23 s (84 atoms, 2 k-points) to 2.3 min (140 atoms, 4 k-points) on 16 vCPUs, summing to 45 min.", "PBEsol+U single point, 2 runs (28 atoms, 18 k-points, spin-polarised): 42 to 43 s each on 4 vCPUs (AMD EPYC).", "PBEsol+U single point (28 atoms, 60 k-points, spin-polarised): 35 s on 16 vCPUs (AMD EPYC).", "PBEsol+U search for the lowest filling of the orbitals (28 atoms, 4 k-points, spin-polarised, light settings): 64 s on 4 vCPUs (AMD EPYC).", "PBEsol+U relaxation (28 atoms, 18 k-points, spin-polarised, 4 steps): 24 s on 16 vCPUs (AMD EPYC).", "PBEsol+U single point with band energies, 2 runs (28 atoms, 60 k-points, spin-polarised): 46 s (bands at 26 k-points) and 78 s (bands at 80 k-points) on 16 vCPUs (AMD EPYC).", "PBEsol+U DFPT permittivity and Born charges with their ground state (28 atoms, 24 k-points, further k-points of its own for the field's response, spin-polarised): 1.8 min on 16 vCPUs (AMD EPYC).", "phono3py and FourPhonon, phonon Boltzmann transport with three-phonon scattering and randomly sampled four-phonon processes, after a fit of force constants to given forces (28 atoms, 189 three-phonon q-points): 5.6 min on 16 vCPUs (AMD EPYC).", "Together these used 15 vCPU-hours."]}}